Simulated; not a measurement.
{"property": "capture of carriers at a defect's level", "host": "β-Ga₂O₃", "formula": "Ga2O3", "space_group": "C2/m", "defect": "Zn on a site of Ga next to a vacancy of Ga", "symbol": "Zn_Ga–v_Ga", "level": "(-1/-2)", "lies_on": "site 1 of Ga's 2 kinds (4 O at a mean 1.84 Å in the crystal) and site 2 of Ga's 2 kinds (6 O at a mean 2.00 Å in the crystal)", "series": ["Capture at the levels of Zn_Ga–v_Ga in β-Ga₂O₃", "Capture at the (-1/-2) level of Zn_Ga in β-Ga₂O₃, alone and with a neighbouring defect", "Capture at the (-1/-2) level of v_Ga in β-Ga₂O₃, alone and with a neighbouring defect"], "method": "Every value is calculated by DFT, and not measured, in our plane-wave PAW DFT code. Each is under its method's name: the screened hybrid HSE06; DD-r²SCAN, which is r²SCAN with a share of 1/ε∞ = 0.265 of unscreened exact exchange; the middle-range hybrid HISS; or plain r²SCAN, whose gap is too narrow. The cell has 170 sites, on r²SCAN's lattice, with one mean-value k-point and smooth cutoffs centred on 510 eV (HSE06 and HISS) and 540 eV (DD-r²SCAN and r²SCAN). Each charge's start came from a search of many sites, shapes and spins in r²SCAN and HSE06, on an earlier build, or from further HSE06 relaxations that bettered it. HSE06 relaxed those starts. To find two states that a downhill path joins, one charge's structure is then given the other charge and relaxed. Each method relaxed both states at those spins, and followed each along the line through the minima, with closed shells kept unpolarised. Lower electronic states were searched for at both minima's structures, and not at the other points. The points take a looser SCF tolerance than the default, which moved a test's energy by under 0.2 meV. Where the carrier leaves its orbital on the defect, the difference of the two curves is extended as a straight line. Levels have Kumagai and Oba's correction (Phys. Rev. B 89, 195205), and count from that method's own band edges. The ions beyond the cell are added, as a second vibration that a point charge displaces, to the relaxation energies, Huang–Rhys factors, light, barriers and cross-sections. Cross-sections follow Alkauskas, Yan and Van de Walle (Phys. Rev. B 90, 075202), on each method's anharmonic curves. All take HSE06's electron–phonon coupling with the bands within 26 meV of the edge, uncorrected for the cell's charge, and a point charge's Sommerfeld factor at HSE06's harmonic mean mass. That analysis is by our own code. There is no spin–orbit coupling, dispersion term, vibrational entropy or narrowing of the gap by vibrations.", "lab_check": {"result": "This kind missed most of the marks that were set before it was compared with measurements. Only its levels passed. The figures are HSE06's, mostly for Si, Ge and GaN, and no gate oxide or silicon nitride was checked.", "levels": "Passed in HSE06 and DD-r²SCAN, and missed in the other two. 55 of 57 were found, and missed by 0.13 eV on average (10% of the gap), and by up to 0.67. DD-r²SCAN's missed by 0.13, HISS's by 0.18 and r²SCAN's by 0.28. Differences within a host missed by 0.14 eV, which is 90% of their mean size, though those over 0.2 eV had the right sign in 93% of pairs. The only three in oxides (Ga₂O₃ and ZnO) were all about 0.4 eV too shallow (34 to 71% of their depth). HSE06's gaps of GaN and AlN are 8% too narrow, and the other hybrids' 5 to 16% too wide. Oxides' gaps may be further off.", "relaxation_energies": "Missed. 20 were too large by 0.17 eV on average (53% of the measured mean), as an offset and not a factor, and the other hybrids' were larger still. In GaN about 0.07 eV of that comes from how the measured ones are defined. Changes within a host were good to 28%, and those over 0.1 eV had the right sign in 96% of pairs. Ten phonon energies were 37% too low, largely as they leave out the ions beyond the cell.", "light": "Missed. All 16 energies were too low, by 0.45 eV on average (17%; DD-r²SCAN's missed by 12% and HISS's by 11%) and by up to 1.3 in ZnO, though changes over 0.2 eV within a host all had the right sign. Ten widths in GaN were within 11% on average, but their order was unreliable.", "cross_sections": "Missed badly. 30 of 44 got a value. The 16 that release under three times their relaxation energy were off by a median factor of 10, and by up to 10⁵. The other 14 were off by a median factor of about 6,000, and by up to 10¹⁰ or more, nearly all too low, as were all 7 at attractive centres.", "barriers": "Missed. The cross-sections' own had a value for only 11, which missed by 0.02 eV on average, or as much as their size. Of the 16 classical barriers on the curves, 8 were under 0.1 eV, and the rest were 0.12 to 2.3 eV. So a high barrier or a small cross-section here doesn't show that the real capture is slow."}, "known_error": "A random sample, of 69 levels of 25 defects, was repeated in HSE06 in a cell about twice as large, at one k-point. In gaps over 2 eV the levels moved by 0.3% of the gap on average, the relaxation energies by 1.5% of their mean and the barriers by 5% of theirs. In narrower gaps those were 1.3%, 7% and 27%, the last mostly in a few cases. Cross-sections typically moved under twofold, but at worst by over 10⁵ (in Ge). By the later, fuller set of those repeats, about one in nine distances between the minima, and one in seven Huang–Rhys factors, moved by 10% or more. Searching 26 crossings in all coordinates changed their barriers by about 20% of their mean, and lowered 5 by over 0.1 eV. In a small cell, VASP's HSE06 repeated 172 sums of the two relaxation energies to 0.3% of their mean in the wider gaps, and to 0.5% in the narrower. In one more it ended in another electronic state, and was 55% higher. A barrier that rests on an extended curve is rough. Searching 61 defects again, with three times the random moves, found a lower state at 7 of their 183 stable charges (4%).", "definitions": "Q is the mass-weighted distance along the straight line from the higher charge's minimum (x = 0) to the lower's (x = 1). A charge's relaxation energy is its energy at the other's structure above its own minimum. Its phonon energy is from the cell's curvature along Q about that minimum, and its Huang–Rhys factor counts the phonons in its relaxation. A barrier on the curves is the least classical energy at which the two states meet, with the carrier at its band's edge. Tunnelling or a crossing off the line can make a real activation energy far lower, and a repulsive centre's field adds to it. Marcus's is (released − λ)²/4λ, for the mean relaxation energy λ, where the two are within twofold. A capture is inverted if it releases more than the final charge's relaxation energy. Light's energies are vertical ones, between the level and that band's edge. They're given where they lie in the gap and both charges keep the carrier on the defect, and don't show that it glows. A width is at half height, for a Gaussian. It takes one vibration along the line for all those in the cell, and so is narrower than they would give wherever soft and stiff ones both take part. A cross-section is for direct capture by many phonons alone, into one final structure, and is the coefficient over √(3kT/m), with the density-of-states mass. It leaves out capture through excited or hydrogen-like states, other vibrations, Auger capture and light, so a real one can be far larger. The carrier is taken to be in its band, though many oxides trap holes by themselves. A host's atom between the sites, with an empty site beside it, has sometimes just swung aside by about 1 Å, with its bonds whole. A small v is a vacancy.", "notes_with_values_in_HSE06_unless_they_name_another_method": ["In this host HSE06 traps a hole with no defect, about 0.24 eV from its band's edge. So a defect binds one only by as much as its level is deeper than that.", "Some of these results are doubtful; see the notes after them."], "band_gap_eV": {"HSE06": 4.21, "DD-r²SCAN": 5.54, "HISS": 5.39, "r²SCAN": 3.02}, "level_above_valence_band_eV": {"HSE06": 1.42, "DD-r²SCAN": 2.14, "HISS": 1.94, "r²SCAN": 0.7}, "distance_between_the_minima_u½Å": {"HSE06": 2.6, "DD-r²SCAN": 2.75, "HISS": 2.91, "r²SCAN": 2.18}, "longest_move_of_an_atom_Å": {"HSE06": 0.23, "DD-r²SCAN": 0.25, "HISS": 0.24, "r²SCAN": 0.19}, "part_of_each_relaxation_energy_from_ions_beyond_the_cell_eV": 0.3, "states": [{"charge": -1, "net_spin_μB": 1, "structure_in_HSE06": "One Ga lies between the sites, with 6 O at 1.90 to 2.02 Å. One Zn lies on a 6-fold site of Ga, with 6 O at 1.98 to 2.28 Å. A 4-fold site of Ga is empty, 1.81 Å from the Ga and 3.24 Å from the Zn. A 4-fold site of Ga is empty, 1.81 Å from the Ga and 6.55 Å from the Zn. The two empty sites are 3.61 Å apart. Those two atoms are 4.89 Å apart."}, {"charge": -2, "net_spin_μB": 2, "structure_in_HSE06": "One Ga lies between the sites, with 6 O at 1.96 to 2.03 Å. One Zn lies on a 6-fold site of Ga, with 6 O at 1.98 to 2.29 Å. A 4-fold site of Ga is empty, 1.80 Å from the Ga and 3.22 Å from the Zn. A 4-fold site of Ga is empty, 1.81 Å from the Ga and 6.53 Å from the Zn. The two empty sites are 3.61 Å apart. Those two atoms are 4.82 Å apart."}], "electron_capture": {"reaction": "Zn_Ga–v_Ga(-1) + e⁻ → Zn_Ga–v_Ga(-2)", "centre": "repulsive", "energy_released_eV": {"HSE06": 2.79, "DD-r²SCAN": 3.4, "HISS": 3.45, "r²SCAN": 2.32}}, "hole_capture": {"reaction": "Zn_Ga–v_Ga(-2) + h⁺ → Zn_Ga–v_Ga(-1)", "centre": "attractive", "energy_released_eV": {"HSE06": 1.42, "DD-r²SCAN": 2.14, "HISS": 1.94, "r²SCAN": 0.7}}, "agreement_between_methods": {"the_level_lies": {"in the gap's lower half": "HSE06, DD-r²SCAN, HISS and r²SCAN"}}, "atoms_in_HSE06": {"bonds_and_near_distances_that_change_most_Å_from_-1_to_-2": ["O5–O6 2.29 → 2.71", "O4–O5 3.174 → 3.042", "O6–Ga4 2.016 → 1.906", "O2–O5 2.958 → 2.848", "O6–O1 2.969 → 2.867", "Ga3–O5 2.007 → 1.910", "O1–Ga1 1.900 → 1.970", "Ga1–O2 1.897 → 1.966", "Ga2–O6 1.879 → 1.824", "O6–Ga1 2.017 → 1.965"], "shortest_distances_between_a_vacancy's_neighbours_Å": ["O–O 2.96 → 2.85 (3.04 in the perfect crystal)", "O–O 2.97 → 2.87 (3.04 in the perfect crystal)", "O–O 2.89 → 2.99 (2.96 in the perfect crystal)", "O–O 2.90 → 2.99 (2.96 in the perfect crystal)", "O–O 2.94 → 2.99 (2.95 in the perfect crystal)", "O–O 2.99 → 2.98 (2.96 in the perfect crystal)"], "columns": "atom | place at x = 0, in Å from the defect's middle | move to x = 1, in Å | moments at x = 0 and 1, in μB | Bader charges likewise", "nearest_atoms": ["Zn1 | -0.61 -1.16 -3.40 | 0.01 -0.01 0.02 | 0.01 0.02 | 1.40 1.40", "Ga1 | 0.20 0.48 1.13 | 0.00 -0.14 0.00 | 0.00 0.00 | 2.06 2.06", "O1 | 0.56 1.78 -0.20 | 0.00 -0.02 0.02 | 0.02 0.01 | -1.33 -1.33", "O2 | -0.16 1.79 2.46 | 0.01 -0.02 -0.03 | -0.01 0.01 | -1.33 -1.33", "O3 | -1.05 0.49 -2.29 | -0.04 0.00 -0.03 | 0.89 0.88 | -0.73 -0.73", "O4 | 1.38 0.34 4.62 | 0.03 0.00 0.02 | -0.87 0.86 | -0.73 -0.74", "O5 | -0.09 -1.16 2.24 | -0.07 0.08 0.21 | 0.44 0.01 | -1.06 -1.33", "O6 | 0.49 -1.18 0.02 | 0.07 0.07 -0.18 | 0.50 0.01 | -1.02 -1.33", "O7 | 2.21 0.34 1.34 | 0.02 0.00 0.00 | 0.00 0.00 | -1.36 -1.36", "O8 | -1.81 0.34 0.93 | -0.01 -0.01 0.00 | 0.00 0.00 | -1.35 -1.36", "O9 | 1.34 -1.18 -3.06 | 0.03 0.00 -0.06 | 0.01 0.00 | -1.33 -1.33", "O10 | -0.98 -2.76 -2.24 | 0.00 0.00 0.01 | 0.00 0.00 | -1.33 -1.34", "O11 | -2.56 -1.16 -4.18 | 0.00 0.00 -0.01 | 0.01 0.01 | -1.34 -1.34", "O12 | -0.46 0.44 -4.93 | 0.00 0.01 -0.01 | 0.00 0.00 | -1.34 -1.34", "Ga2 | -0.55 -2.66 -0.50 | 0.07 0.09 0.00 | 0.01 0.00 | 1.98 1.98", "Ga3 | -2.09 -1.16 2.20 | 0.04 0.00 0.05 | 0.01 0.00 | 2.03 2.03", "Ga4 | 2.50 -1.16 0.07 | -0.05 0.01 -0.05 | 0.01 0.00 | 2.03 2.02"]}, "host_crystal": {"primitive_cell_Å": ["0.0000 3.0398 0.0000", "-1.3888 0.0000 5.6410", "6.1283 -1.5199 0.0022"], "supercell_matrix": [[-2, -2, -1], [-4, 1, 0], [1, -1, -2]], "nearest_image_Å": 12.6, "means_over_directions_in_r²SCAN": {"optical_permittivity": 3.78, "static_permittivity": 11.0, "mean_longitudinal_optical_phonon_meV": 80}, "masses_of_one_band_and_valley_in_HSE06": {"electron": {"density_of_states": 0.27, "harmonic_mean": 0.27}, "hole": {"density_of_states": 3.7, "harmonic_mean": 3.6}}}, "notes_on_the_results": {"notes_with_values_in_HSE06_unless_they_name_another_method": ["Zn_Ga–v_Ga(-1) is never the lowest charge (a negative U), by at least 0.22 eV: +1 and -2 are equal at 1.64 eV from the valence band's edge, though their lowest states and its own aren't all on one kind of site.", "In r²SCAN the search's lowest Zn_Ga–v_Ga(-1) had a net spin of 3 μB, but that method's values here are at HSE06's spin.", "Zn_Ga–v_Ga(-1) has opposed moments, and may be a broken-symmetry stand-in for its true spin state.", "In the search for starts this pair at -1 and -2 lay above its separated parts at every Fermi level, so there it isn't bound, and would last only while they can't move.", "In HSE06, DD-r²SCAN, HISS and r²SCAN the carrier couldn't be followed, since in HSE06 another atom's moment also reverses between the two states, so there are no curves."]}, "run_times": ["HSE06 relaxation and search for lower electronic states in our DFT code, 3 runs (169 atoms): 29 to 57 s each on one H100.", "HSE06 in our DFT code: both charges' relaxations, the points of both curves, and the searches for lower electronic states (169 atoms): 370 s on one H100.", "HSE06 relaxation of the perfect supercell, and band edges in the primitive cell, in our DFT code (170 atoms): 19 s on one H200.", "HSE06 electron–phonon couplings with the band edges in our DFT code (169 atoms): 142 s on one H100.", "DD-r²SCAN in our DFT code: both charges' relaxations, the points of both curves, and the searches for lower electronic states (169 atoms): 505 s on one H100.", "DD-r²SCAN relaxation of the perfect supercell, and band edges in the primitive cell, in our DFT code (170 atoms): 17 s on one H200.", "HISS in our DFT code: both charges' relaxations, the points of both curves, and the searches for lower electronic states (169 atoms): 488 s on one H100.", "HISS relaxation of the perfect supercell, and band edges in the primitive cell, in our DFT code (170 atoms): 51 s on one H200.", "r²SCAN in our DFT code: both charges' relaxations, the points of both curves, and the searches for lower electronic states (169 atoms): 1,747 s on 32 vCPUs (AMD EPYC 9755).", "r²SCAN relaxation of the perfect supercell, and band edges in the primitive cell, in our DFT code (170 atoms): 20 s on 32 vCPUs (AMD EPYC)."]}